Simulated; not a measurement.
{"formula": "Ba3Lu2O6", "space_group": "I4/mmm", "property": "Bader charges", "method": {"name": "r²SCAN, with Bader's analysis of the density", "program": "our DFT code", "known_error": "In our tests on over 100 crystals, our DFT code's and VASP's mean charges of an element differed by 0.01 e in the median, and by about 0.3 e at most, in perchlorates, where our DFT code's match a calculation with all the electrons."}, "notes": ["A Bader charge is not an oxidation state: in a salt it's usually smaller, and in an alloy it also counts how the atoms share the space.", "Our own script averages the atoms' charges, and gives any maximum of the density on a bond between two like atoms of a non-metal or metalloid to those atoms.", "The remaining notes are on the crystal's structure and ground state.", "The gap in r²SCAN is typically 20 to 30% too narrow, by our tests."], "structure": {"cell": {"a": 4.296, "c": 21.443}, "sites": [["Ba", "2a", 0, 0, 0], ["Ba", "4e", 0, 0, 0.1825], ["Lu", "4e", 0, 0, 0.3982], ["O", "4e", 0, 0, 0.3021], ["O", "8g", 0, 0.5, 0.0838]], "relaxed_in": "r²SCAN", "starting_structure": "a calculated one, made by putting other elements into a structure from the Materials Project or the Crystallography Open Database and relaxing it with the learned potential PET-OMat"}, "values": {"mean_charges_e": {"Ba": 1.53, "Lu": 2.06, "O": -1.45}, "mean_basin_volumes_Å3": {"Ba": 24.6, "Lu": 13.2, "O": 16.3}}, "ground_state": {"method": "r²SCAN", "program": "our DFT code", "energy_above_hull_meV_per_atom": 16, "magnetic_order": "none"}, "run_times": {"this_property": ["Our DFT code, r²SCAN single point with Bader charges (11 atoms, 243 k-points): 9 s on 4 vCPUs (AMD EPYC)."]}}